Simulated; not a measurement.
{"formula": "K2PbNi(NO2)6", "space_group": "Fm-3", "property": "surface energy and band edges", "of": {"face": "(1 1 1)", "termination": "half a plane of Pb, with 3 O at 0.86 Å beneath it as cut"}, "method": {"name": "r²SCAN+U (U = 2.4 eV on Ni) on a slab", "program": "dft"}, "notes": ["The cut leaves half of one plane on each side, and a face that ends in a whole plane can have very different values.", "The cut breaks 12.4 K–O (3.08 Å) and 12.4 Pb–O (2.77 Å) bonds per nm², for the two new faces together.", "With a U, the d or f electrons at a face may have several states, and no other was sought.", "The slab is bare and stoichiometric. A learned potential (PET-OMat) chose its cut and starting positions, from which r²SCAN+U relaxed it, with its middle held.", "The values leave out spin–orbit coupling.", "The remaining notes are on the crystal's structure and ground state.", "In our tests on oxides of divalent Mn or Ni, the gap in r²SCAN with a U was mostly too narrow, by up to 1.8 eV.", "r²SCAN+U can choose the wrong magnetic order, or give one to a crystal that really has none."], "caution": "Some of these results are doubtful; see the notes after them.", "values": {"surface_energy_J_per_m2": null, "ionisation_energy_eV": null, "electron_affinity_eV": null}, "structure": {"cell": {"a": 10.564}, "sites": [["K", "8c", 0.25, 0.25, 0.25], ["Pb", "4a", 0, 0, 0], ["Ni", "4b", 0.5, 0.5, 0.5], ["N", "24e", 0.303, 0, 0], ["O", "48h", 0, 0.1009, 0.2422]], "relaxed_in": "r²SCAN+U (U = 2.4 eV on Ni)", "starting_structure": "a measured one from the Crystallography Open Database", "slab": {"atoms": 132, "thickness_A": 18.3, "surface_cell": {"a": 7.47, "b": 12.94, "gamma": 90.0}}}, "ground_state": {"method": "r²SCAN+U", "program": "dft", "energy_above_hull_meV_per_atom": 112, "magnetic_order": "ferromagnetic", "kind_of_order_is_decided_in_this_method": false}, "notes_on_the_results": {"notes": ["More than 3.5 Å below the face, neighbouring atoms move 0.6 Å against each other as the slab relaxes, so it may no longer be a piece of this crystal. So its figures are unreliable, and none is given as a value.", "The remaining notes are on the crystal's structure and ground state.", "The magnetic order is undecided, since the lowest states are too close to rank with confidence. The spins lie 7.5 Å or more apart and hardly couple, so they would be paramagnetic at all but the lowest temperatures.", "The gap depends on the order: in r²SCAN+U and on the same k-points, another state, with opposed spins and no net moment, has a gap that is 0.23 eV wider."], "on_the_method": {"known_error": "None applies, since it gives no value."}}, "run_times": {"this_property": ["The learned potential PET-OMat, first guess at the structure, which DFT may not use (22 atoms): 10 s on 4 vCPUs (AMD EPYC).", "The learned potential PET-OMat, screening and relaxations of candidate slabs, 4 runs: from 2.9 min (at most 96 atoms, 1 face) to 8.7 min (at most 200 atoms, 5 faces) on 16 vCPUs (AMD EPYC), summing to 23 min.", "r²SCAN+U relaxation in a fixed cell, 6 runs (spin-polarised, cell with vacuum): from 61 s (66 atoms, 9 k-points, 5 steps) to 4.4 min (110 atoms, 9 k-points, 8 steps) on 16 vCPUs, summing to 14 min.", "r²SCAN+U single point, 9 runs (spin-polarised): from 28 s (44 atoms, 4 k-points, cell with vacuum) to 5.2 min (132 atoms, 12 k-points, cell with vacuum) on 16 vCPUs (Intel Xeon), summing to 16 min.", "r²SCAN+U single point, 2 runs (22 atoms, spin-polarised): 26 s (45 k-points) and 63 s (108 k-points) on 4 vCPUs (Intel Xeon).", "r²SCAN+U single point with band energies, 3 runs (spin-polarised, cell with vacuum): from 1.8 min (66 atoms, 9 k-points, bands at 20 k-points) to 4.4 min (132 atoms, 12 k-points, bands at 17 k-points) on 16 vCPUs, summing to 10 min.", "r²SCAN+U single point with band energies (22 atoms, 3×3×3 k-mesh, bands at 1 k-point, spin-polarised): 11 s on 4 vCPUs (Intel Xeon).", "HSE06 single point with band energies (22 atoms, 3×3×3 k-mesh, bands at 1 k-point, spin-polarised): 15 s on 16 vCPUs (AMD EPYC).", "HSE06 single point with band energies (22 atoms, 3×3×3 k-mesh, bands at 1 k-point, spin-polarised): 41 s on 16 vCPUs (AMD EPYC).", "HSE06 single point, 2 runs (spin-polarised, cell with vacuum): 2.5 min (44 atoms, 4 k-points) and 12 min (66 atoms, 6 k-points) on 16 vCPUs (Intel Xeon).", "Together these used 21 vCPU-hours.", "These runs were for 3 cuts of its faces together."]}}